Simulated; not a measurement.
{"formula": "FeGe", "space_group": "P2_13", "property": "relaxed structure and ground state", "method": {"name": "vdW-DF-cx", "program": "VASP 6.6.1", "in_general": "The crystal is relaxed with density functional theory in VASP, a plane-wave PAW code, using vdW-DF-cx, a nonlocal van der Waals functional, with spin. DFT starts from a learned potential's guess (PET-MAD or PET-OMat) where that lies near the starting structure, and from the starting structure too where the guess goes far. A few collinear magnetic orders are tried wherever a moment survives, and the relaxation keeps the starting symmetry unless such an order lowers it. All this is at 0 K, for perfectly ordered crystals, without zero-point energy, spin–orbit coupling or a Hubbard U. VASP gives the energies, forces and stresses, and our own optimiser moves the atoms and the cell, with the stress corrected for the finite cutoff.", "caveats": ["This functional's exchange is a GGA's, which makes a magnetic insulator's gap far too narrow, or closes it. In our test rev-vdW-DF2 gave NiCl₂ 1.0 eV, where HSE06 gave 4.2."]}, "notes": ["This functional's exchange is a GGA's, which makes a magnetic insulator's gap far too narrow, or closes it. In our test rev-vdW-DF2 gave NiCl₂ 1.0 eV, where HSE06 gave 4.2."], "values": {"volume_Å3_per_atom": 12.21, "density_g_per_cm3": 8.74, "formation_energy_eV_per_atom": -0.166, "band_gap_eV": 0.0, "magnetic_order": "ferromagnetic", "net_spin_moment_μB_per_formula_unit": 1.03, "largest_atomic_spin_moment_μB": 1.11}, "structure": {"cell": {"a": 4.605}, "sites": [["Fe", "4a", 0.1139, 0.1139, 0.1139], ["Ge", "4a", 0.4081, 0.4081, 0.4081]], "relaxed_in": "vdW-DF-cx", "starting_structure": "a measured one from the Crystallography Open Database", "before_relaxation": {"space_group": "P2_13", "cell": {"a": 4.689}, "sites": [["Fe", "4a", 0.115, 0.115, 0.115], ["Ge", "4a", 0.408, 0.408, 0.408]]}}, "measured": ["Measured at an unlisted temperature: a = 4.689 Å (Lebech et al., Journal of Physics: Condensed Matter 1, 6105, 1989; COD 1524803). The relaxed volume is 5.3% smaller. In the measured cell, the relaxed fractional coordinates put every atom within 0.01 Å of its measured place."], "notes_on_the_results": {"notes": ["Relaxed FeGe: space group P2_13, 8 atoms in the primitive cell, 12.21 Å³ per atom, 8.74 g/cm³", "Neighbours: Fe has 7 Ge (1 at 2.35, 3 at 2.40 and 3 at 2.59 Å) and 6 Fe at 2.82 Å. Ge has 7 Fe (1 at 2.35, 3 at 2.40 and 3 at 2.59 Å). The shortest Ge–Ge distance is 2.85 Å.", "Formation energy: −0.166 eV per atom, from ferromagnetic bcc Fe (space group Im-3m) and Ge (space group Fd-3m).", "Magnetism: ferromagnetic, with a net moment of 1.03 μB per formula unit (μ₀M = 0.489 T). The moments within atomic spheres, whose radii are about 0.4 of each atom's shortest bond and so grow with it, are Fe 1.11, Ge −0.05 μB.", "This is the lowest state found from 14 collinear starts. On the structure relaxed from parallel spins, rougher runs with fewer k-points give the states these energies in meV per Fe, by the share of Fe–Fe pairs that are opposed: parallel, 0; 1/3 at 2.82 Å, 2/3 at 4.20 Å and 1/3 at 4.42 Å, +28; 1/3 at 2.82 Å, 2/3 at 4.20 Å and 2/3 at 4.42 Å (0.6 to 1.1 μB on Fe), +31; no moments, +37. With each relaxed and with the full k-points, the best other state lies 22 meV per Fe higher. The list leaves out further states, from +37 up.", "Band gap (vdW-DF-cx): none, so it is a metal. The density of states at the Fermi level, averaged over about 0.1 eV, is 0.78 per eV per atom. Its spin polarisation is 83%, in favour of the minority spin."]}, "run_times": {"this_calculation": ["VASP, vdW-DF-cx single point, 10 runs (8 atoms): from 36 s (250 k-points, light settings) to 4.8 min (250 k-points, spin-polarised, light settings) on 16 vCPUs, summing to 16 min.", "VASP, vdW-DF-cx single point, 11 runs (16 atoms, spin-polarised): from 3.7 min to 14 min (both of those: 128 k-points, light settings) on 32 vCPUs, summing to 77 min.", "The learned potential PET-OMat, finite-difference Hessian to precondition DFT's relaxation, 5 runs: from 7 s (8 atoms) to 8 s (16 atoms) on 4 vCPUs (Intel Xeon), summing to 38 s.", "VASP, vdW-DF-cx relaxation, 2 runs (8 atoms, 250 k-points, 4 steps): 4.3 min and 7.8 min (spin-polarised) on 16 vCPUs.", "VASP, vdW-DF-cx relaxation, 3 runs (16 atoms, 100 k-points, spin-polarised): from 25 min (4 steps) to 32 min (7 steps) on 32 vCPUs (AMD EPYC), summing to 87 min.", "VASP, vdW-DF-cx single point with band energies (8 atoms, 432 k-points, bands at 69 k-points, spin-polarised): 2.7 min on 16 vCPUs (AMD EPYC).", "Together these used 96 vCPU-hours."]}}